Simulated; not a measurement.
{"material": "amorphous La₈₀Mg₁₂Sr₈ oxynitride with 6% N", "nominal_atomic_percent": {"La": 33.91, "Mg": 5.09, "N": 3.46, "O": 54.16, "Sr": 3.39}, "how_its_cells_were_made": "The learned potential PET-MAD-S 1.6 cooled 6 melts of about 98 atoms (starting temperature 3300 to 4100 K) at 72 to 270 K/ps, with its pressure corrected to DFT's, to 45% of their starting temperature, and then to 300 K in a few ps. VASP, in r²SCAN+rVV10 without spin, then relaxed each glass's atoms and volume at 0 K. Springs kept the hot anions from pairing. So fast a quench leaves more disorder than a real glass has, and the composition may really crystallise or unmix.", "cell": "Number 6 of 6. One cell's values scatter about the glass's.", "atoms_in_the_cell": {"La": 33, "Mg": 5, "N": 3, "O": 53, "Sr": 3}, "structure": {"method": "A learned potential's quench, last relaxed in r²SCAN+rVV10 by our DFT code.", "cubic_cell_side_angstrom": 11.814, "positions_angstrom": {"La": [[8.74, 10.16, 5.67], [8.27, 1.15, 9.19], [11.56, 3.65, 10.12], [9.34, 1.34, 0.98], [0.33, 6.78, 3.58], [6.11, 6.28, 2.77], [2.91, 0.27, 3.7], [4.69, 8.87, 5.43], [9.35, 6.05, 1.21], [8.82, 9.68, 0.54], [7.49, 9.77, 9.02], [8.98, 6.76, 9.4], [5.68, 0.74, 11.72], [6.81, 4.36, 11.29], [11.01, 10.47, 9.1], [5.29, 0.14, 7.32], [1.35, 9.91, 6.33], [3.07, 8.8, 2.14], [11.3, 10.19, 3.08], [3.91, 3.29, 1.94], [3.35, 5.27, 4.99], [10.86, 1.13, 6.19], [1.99, 2.07, 7.32], [0.33, 2.93, 3.0], [0.26, 8.13, 11.65], [7.62, 6.66, 5.92], [3.38, 10.02, 9.91], [1.47, 6.54, 8.22], [6.56, 11.03, 3.2], [5.12, 7.19, 8.57], [1.08, 0.44, 0.26], [8.9, 3.9, 3.81], [8.6, 3.86, 7.5]], "Mg": [[3.27, 1.89, 10.34], [5.94, 7.7, 0.0], [8.66, 8.18, 3.32], [11.45, 4.75, 6.51], [10.46, 7.66, 6.65]], "N": [[9.88, 5.82, 7.34], [7.51, 7.8, 1.41], [6.86, 7.93, 10.06]], "O": [[6.93, 8.61, 4.64], [10.4, 3.37, 5.61], [5.23, 6.61, 6.3], [6.97, 5.18, 8.78], [7.73, 4.37, 1.63], [11.32, 2.39, 0.5], [7.52, 2.15, 11.19], [5.24, 5.84, 0.61], [10.13, 8.14, 4.79], [1.14, 10.07, 10.55], [4.42, 10.2, 3.42], [9.3, 11.47, 7.55], [10.57, 8.12, 1.82], [1.42, 8.93, 4.15], [4.06, 7.27, 3.69], [8.84, 10.18, 3.16], [0.61, 11.8, 7.64], [2.12, 1.8, 1.98], [11.03, 10.88, 5.25], [8.33, 6.23, 3.72], [3.84, 1.59, 8.54], [0.67, 6.16, 10.42], [11.75, 8.63, 7.75], [3.51, 5.67, 9.15], [10.07, 8.54, 10.55], [5.02, 4.33, 3.61], [6.76, 11.78, 5.35], [6.71, 2.1, 7.59], [4.96, 1.33, 2.84], [9.86, 1.83, 3.14], [2.92, 8.47, 7.92], [0.86, 4.08, 7.9], [10.81, 4.97, 2.77], [6.03, 11.55, 9.65], [3.42, 0.11, 11.23], [5.64, 9.54, 7.59], [1.4, 2.12, 10.16], [7.43, 4.25, 5.56], [3.39, 11.22, 6.01], [10.14, 2.41, 8.66], [9.25, 5.02, 10.91], [10.77, 11.23, 0.97], [1.71, 10.78, 2.07], [8.66, 8.43, 7.35], [9.08, 11.21, 10.4], [1.56, 7.17, 1.49], [1.11, 1.54, 4.94], [3.96, 8.39, 11.45], [2.11, 4.5, 3.15], [3.8, 3.24, 6.15], [4.6, 2.98, 11.37], [7.35, 11.54, 1.08], [0.97, 6.06, 5.78]], "Sr": [[4.97, 3.76, 8.21], [5.84, 2.52, 5.01], [3.0, 5.93, 11.52]]}}, "density": {"method": "The volume that VASP's r²SCAN+rVV10 gave after the learned potential's quench.", "known_error": "It was 4% from the measured density (root mean square) in 45 oxide glasses and dense films.", "g_per_cm3": 5.9}, "thermal_conductivity": {"method": "Calculated by the harmonic theory of Allen and Feldman, in r²SCAN+rVV10 without spin, by our plane-wave PAW DFT code. That relaxed the cell's atoms again at its volume, to 0.003 eV/Å, and found its force constants by perturbation theory, at 500 eV and Γ. They were interpolated to 4×4×4 wavevectors, with the long-ranged forces of the Born charges. A mode's diffusivity sums its couplings to the others by the heat flux, and we gave that sum's delta function a Gaussian's standard deviation of 0.82 meV, which is four spacings of the lower half of the modes. The modes have Bose–Einstein statistics, and the structure is frozen at every temperature. Anharmonicity, the long free paths of sound waves, any electrons' heat and a film's interfaces are left out.", "known_error": "It usually reads low, and it failed its check on films. For about 55 bulk oxide glasses at room temperature, it gave a median 0.8 of the measured value, and 0.65 to 1.1 for eight in ten. About a quarter of those were measured as diffusivities, which we multiplied by our own heat capacities. For 19 oxide and nitride films the median was 0.8 too, but that range was 0.5 to 1.6, and it predicted the changes between one laboratory's films no better than assuming none. In–Zn and In–Ga–Zn oxides read 0.45 to 0.75, and no oxide of Hf or Zr could be checked. Other temperatures are nearly unchecked, and the cold values can be much lower still, as Si₃N₄'s was at 100 K.", "at_300_k_w_per_m_k": 0.721, "along_x_y_and_z_at_300_k_w_per_m_k": [0.724, 0.717, 0.723], "by_temperature_w_per_m_k": {"100 K": 0.433, "150 K": 0.562, "200 K": 0.641, "250 K": 0.69, "300 K": 0.721, "400 K": 0.757, "500 K": 0.776, "600 K": 0.786}}, "dielectric_response": {"method": "Perturbation theory in r²SCAN+rVV10 by our DFT code, on a shifted 2×2×2 mesh, with the ions' part from the harmonic modes at Γ. One soft mode can dominate that part in a cell.", "known_error": "These weren't themselves checked against measurements. In 356 oxide cells both constants were a median 2% above those of a method in VASP, whose static constant erred by about 25% against measured oxides. That one was 1.6 to 1.8 times too high for five of nine films with much La or Zr, and only 0.4 to 0.6 of the four highest measured constants, those of Nb₂O₅, SrTa₂O₆, LaLuO₃ and a bismuth borate.", "electronic_dielectric_constant": 4.35, "static_dielectric_constant": 25.8, "mean_born_charges_e": {"La": 3.99, "Mg": 1.84, "N": -3.01, "O": -2.63, "Sr": 2.54}}, "notes_on_the_results": {"remarks": ["2 of the 6 melts showed Bragg peaks at first, and ended amorphous only when cooled again, faster."]}, "run_times": ["r²SCAN+rVV10 relaxation, perturbation theory with a field and Allen–Feldman sums in our DFT code (97 atoms): 703 s on 16 vCPUs (AMD EPYC)."]}